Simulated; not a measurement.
{"formula": "CaPtIn2", "space_group": "Cmcm", "property": "surface energy and work function", "of": {"face": "(0 0 1)", "termination": "In, with CaPt at 1.55 Å beneath it as cut"}, "method": {"name": "r²SCAN on a slab", "program": "dft", "known_error": "In our r²SCAN tests, work functions were 0.2 eV too low on average and up to 0.7 (37 faces of 16 crystals), and five elements' mean surface energies within 21% of measurement; compounds' are untested."}, "notes": ["The surface stress is rough: in our test on one face of a metal, it went from 0.8 to 1.9 N/m with the mesh and the thickness.", "The slab is bare and stoichiometric. A learned potential (PET-OMat) chose its cut and starting positions, from which r²SCAN relaxed it. A reconstruction may have been missed, and no other thickness was tried.", "The values leave out spin–orbit coupling."], "values": {"surface_energy_J_per_m2": 1.09, "work_function_eV": 4.11, "tensile_surface_stress_averaged_over_directions_N_per_m": 1.0, "outer_atoms_move_out_from_slab_middle_A": {"In": -0.02}}, "structure": {"cell": {"a": 4.425, "b": 10.468, "c": 7.831}, "sites": [["Ca", "4c", 0, 0.0669, 0.25], ["Pt", "4c", 0, 0.783, 0.25], ["In", "8f", 0, 0.3554, 0.0521]], "relaxed_in": "r²SCAN", "starting_structure": "a calculated one from the Materials Project", "slab": {"atoms": 16, "thickness_A": 15.7, "surface_cell": {"a": 4.43, "b": 5.68, "gamma": 67.1}}}, "ground_state": {"method": "r²SCAN", "program": "dft", "energy_above_hull_meV_per_atom": 0, "magnetic_order": "none"}, "notes_on_the_results": {"notes": ["The cut breaks 17.3 Ca–In (3.34 Å), 13.0 In–In (3.13 to 3.23 Å) and 8.6 Pt–In (2.77 Å) bonds per nm², for the two new faces together."]}, "run_times": {"this_property": ["The learned potential PET-OMat, first guess at the structure, which DFT may not use (8 atoms): 11 s on 4 vCPUs (AMD EPYC).", "The learned potential PET-OMat, screening and relaxations of candidate slabs, 3 runs (at most 112 atoms): from 21 s (1 face) to 2.6 min (14 faces) on 16 vCPUs, summing to 3.3 min.", "r²SCAN relaxation in a fixed cell, 3 runs (cell with vacuum): from 28 s (16 atoms, 81 k-points, 4 steps) to 58 s (40 atoms, 20 k-points, 5 steps) on 16 vCPUs (AMD EPYC), summing to 2.0 min.", "r²SCAN single point, 6 runs: from 16 s (8 atoms, 1,183 k-points) to 62 s (40 atoms, 42 k-points, cell with vacuum) on 16 vCPUs (AMD EPYC), summing to 3.0 min.", "Together these used 2.2 vCPU-hours.", "These runs were for 3 cuts of its faces together."]}}